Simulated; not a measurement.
{"fragment": "CH3CH2CH3", "formula": "C3H8", "face": "Al₃Ta(110)", "about": "Part of a network of reactions for the thermal atomic layer deposition of Al3Ta on itself. The slab was cut from the crystal at rev-vdW-DF2's lattice (a = 3.846, c = 8.550 Å), and is 8.1 Å thick, with its lowest 57% of atoms held and Al outermost. In rev-vdW-DF2 it had the lowest surface energy of 23 endings of 9 low-index faces that aren't polar, each in its smallest cell, at chemical potentials midway between those of the film's equilibria with its two neighbouring solids. In rev-vdW-DF2's tests of this slab with Cl, CO and an adatom, a finer k-mesh than the energies' moved an energy of adsorption by up to 0.01 eV (0.7%), a wider cell (where the site was the same) by 0.01 eV (0.6%), and more held layers by 0.04 eV (2.3%), where the percentages are of those energies' mean size.", "method": "Plane-wave PAW DFT. rev-vdW-DF2 made the structures and vibrations, from starts that learned potentials proposed, and r²SCAN+rVV10, optB88-vdW and RPBE are single points on those structures. optB88-vdW is close kin to rev-vdW-DF2, so their agreement shows little, and RPBE has no dispersion, so it binds large fragments too weakly. A star marks what is adsorbed. Each fragment is alone in its cell on a clean face, where a film that grows is crowded and rough. Energies are electronic, with no zero-point energy unless they say so. The slab is Al66Ta18, with its lowest 48 atoms held, in a cell of 1.40 nm² by 25 Å, with a dipole correction. Its k-mesh is 2×2 shifted for structures and 3×3 for energies, which are extrapolated from a Gaussian smearing of 0.2 eV. Each energy had a search for lower electronic states. rev-vdW-DF2's also tested for a magnet, and the other methods have spin only where it found one. Free molecules and solids were relaxed in rev-vdW-DF2 too, in cells and meshes of their own, and each method has one cutoff for them and the slab. Atoms count as bonded within 1.22 times the sum of their covalent radii plus 0.1 Å, and hollows of different stacking aren't told apart. Wavenumbers are with the slab held still, so by the reduced mass the stretch of a bond to one of its atoms is too low, by up to about half where that atom is much the lighter.", "search": "The learned potential PET-MAD relaxed 112 starts, which were made by docking it at random sites. It then tried 64 changes to the lowest. Another learned potential relaxed 144 more starts. DFT relaxed 5 of the proposed structures.", "known_errors": ["Against 9 binding energies of H, O and small molecules on Ru, Rh and Ir, derived from measurements, the mean absolute error was 0.33 eV (29% of the mean size) in rev-vdW-DF2, 0.49 (43%) in r²SCAN+rVV10, 0.33 (29%) in optB88-vdW and 0.29 (25%) in RPBE. In rev-vdW-DF2, all of them were too strong. RPBE's error is mostly that of NH₃ and two alkanes, which it binds too weakly or not at all. In rev-vdW-DF2, 7 differences between them of over 0.2 eV (0.61 on average) were 25% off, and 100% had the right sign. So rev-vdW-DF2 missed our pass mark (0.2 eV and 25%, with differences under 50% off and 85% right in sign). Trends between faces are barely tested. No measured case had a halogen, a precursor or a large ligand, or was on Mo or a compound.", "A random 75 early fragments were searched again, about three times as hard and from another seed. In rev-vdW-DF2 that found a state over 0.1 eV lower (3% of a mean formation energy) in 6 of them, by at most 0.8 eV. The larger ones among them had had about 50 to 65 starts on PET-MAD, where later ones have 112."], "adsorption_energy_eV": {"reaction": "CH3CH2CH3(g) → CH3CH2CH3*", "rev-vdW-DF2": -0.29, "r²SCAN+rVV10": -0.28, "optB88-vdW": -0.35, "RPBE": 0.12, "range": "0.47 eV, 181% of their mean size (0.07 eV without RPBE)", "signs": "differ, but only by RPBE's"}, "formation_energy_eV": {"reaction": "3 CH4(g) → CH3CH2CH3* + 2 H2(g)", "rev-vdW-DF2": 1.04, "r²SCAN+rVV10": 1.22, "optB88-vdW": 0.98, "RPBE": 1.72, "range": "0.74 eV, 60% of their mean size (0.24 eV without RPBE)", "signs": "agree"}, "desorption": {"about": "Whole, by detailed balance with an ideal gas, assuming that every collision sticks with no barrier, on 15 sites a nm². It may react sooner. The adsorbate's atoms vibrate harmonically on a rigid slab, with imaginary modes and those under 50 cm⁻¹ raised to that, which understates the entropy of what is loosely bound.", "°C": [200, 300, 400], "rev-vdW-DF2_zero_point_change_on_adsorbing_eV": 0.01, "free_energy_of_adsorption_at_10_Pa_eV": {"rev-vdW-DF2": [0.77, 0.97, 1.18], "r²SCAN+rVV10": [0.77, 0.98, 1.18], "optB88-vdW": [0.7, 0.91, 1.12]}, "log10_rate_constant_per_s": {"rev-vdW-DF2": [12.3, 12.6, 12.8], "r²SCAN+rVV10": [12.3, 12.7, 12.9], "optB88-vdW": [11.6, 12.1, 12.4], "range": [0.7, 0.6, 0.5]}, "unbound_at_this_structure_or_too_weakly_bound_for_a_rate_in": ["RPBE"]}, "in_rev-vdW-DF2": {"bonded": "no bond to the slab", "bonds_to_the_slab_Å": "none, and the nearest contact is 3.15 Å", "own_bonds_Å": {"C1–C5": 1.53, "C5–C8": 1.53}, "bader_charge_e": -0.07, "bader_charges_e": {"C1": 0.02, "C5": 0.06, "C8": 0.02}, "work_function_eV": {"clean": 4.01, "with_it": 3.95}, "largest_move_of_a_slab_atom_Å": 0.0, "wavenumbers_cm-1": "28 36 50 53 65 95 232 276 363 726 860 878 903 1042 1140 1168 1268 1315 1350 1369 1425 1430 1440 1448 1455 2887 2913 2916 2934 2974 2981 2999 3000", "structure_Å": "C1 0.00 0.00 3.61; H2 0.06 0.11 4.70; H3 0.01 1.02 3.18; H4 0.91 -0.52 3.27; C5 -1.27 -0.75 3.19; H6 -1.25 -1.76 3.62; H7 -1.27 -0.88 2.10; C8 -2.54 -0.02 3.62; H9 -3.44 -0.56 3.28; H10 -2.60 0.08 4.71; H11 -2.58 0.99 3.19"}, "run_times": ["a search for a fragment's poses with the learned potential PET-MAD (95 atoms): 566 s on 16 vCPUs (AMD EPYC).", "relaxations with a learned potential, and not DFT (95 atoms): 20 s on one shared H100.", "rev-vdW-DF2 relaxation of a slab, 6 runs (84 to 95 atoms): 35 to 698 s each on 16 vCPUs (AMD EPYC, Intel Xeon).", "rev-vdW-DF2 single point on a slab, with a search for lower electronic states, 3 runs (84 to 95 atoms): 18 to 831 s each on 16 vCPUs (AMD EPYC, Intel Xeon).", "r²SCAN+rVV10 single point on a slab, with a search for lower electronic states, 2 runs (84 to 95 atoms): 126 to 307 s each on 16 vCPUs (AMD EPYC, Intel Xeon).", "optB88-vdW single point on a slab, with a search for lower electronic states, 2 runs (84 to 95 atoms): 29 to 67 s each on 16 vCPUs (AMD EPYC, Intel Xeon).", "RPBE single point on a slab, with a search for lower electronic states, 2 runs (84 to 95 atoms): 28 to 159 s each on 16 vCPUs (AMD EPYC, Intel Xeon).", "rev-vdW-DF2 force constants of an adsorbate by finite differences in the DFT code, 2 runs (95 atoms): 1,091 to 1,731 s each on 16 vCPUs (Intel Xeon)."]}